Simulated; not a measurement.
{"formula": "BaCa2(PO4)2", "space_group": "R-3", "property": "electronic permittivity and Born charges", "method": {"name": "HSE06 perturbation theory, with the ions held, on the structure from r²SCAN", "program": "dft", "known_error": "In our tests of HSE06 on 19 crystals without moments, the electronic permittivity was typically 2% from the measured one, and at worst 35% too low."}, "notes": ["The indices and the reflectance, at normal incidence, hold well below the gap and above the vibrations, and the polarisability is by Clausius and Mossotti's relation. A single permittivity is a mean over directions, and the single index and the reflectance follow from the mean electronic permittivity. The principal indices are listed lowest first, and the birefringence is their spread.", "Tensors have x along a and y in the plane of a and b, and a Born tensor is that of the atom at its site's listed position, with a row for each direction of the field. An element's sites are numbered in the structure's order.", "The structure's stability wasn't tested in HSE06.", "The remaining notes are on the crystal's structure and ground state.", "The gap in r²SCAN is typically 20 to 30% too narrow, by our tests."], "structure": {"cell": {"a": 5.35, "c": 19.74}, "sites": [["Ba", "3a", 0, 0, 0], ["Ca", "6c", 0, 0, 0.2046], ["P", "6c", 0, 0, 0.4114], ["O", "6c", 0, 0, 0.3336], ["O", "18f", 0.0281, 0.4472, 0.2284]], "relaxed_in": "r²SCAN", "starting_structure": "a calculated one from the Open Quantum Materials Database"}, "values": {"electronic_permittivity": 2.94, "refractive_index": 1.71, "principal_refractive_indices": [1.707, 1.718, 1.718], "birefringence": 0.011, "reflectance_below_the_gap": 0.069, "electronic_polarisability_Å3_per_formula_unit": 15.3, "electronic_permittivity_tensor": [[2.95, 0, 0], [0, 2.95, 0], [0, 0, 2.92]], "born_charges_e": [{"site": "Ba", "mean": 2.7, "tensor": [[2.73, -0.04, 0], [0.04, 2.73, 0], [0, 0, 2.63]]}, {"site": "Ca", "mean": 2.6, "tensor": [[2.57, 0.02, 0], [-0.02, 2.57, 0], [0, 0, 2.64]]}, {"site": "P", "mean": 3.36, "tensor": [[3.36, -0.02, 0], [0.02, 3.36, 0], [0, 0, 3.35]]}, {"site": "O1", "mean": -1.73, "tensor": [[-1.41, 0, 0], [0, -1.41, 0], [0, 0, -2.38]]}, {"site": "O2", "mean": -1.86, "tensor": [[-1.95, -0.47, -0.15], [-0.48, -1.98, -0.26], [-0.15, -0.27, -1.64]]}]}, "ground_state": {"method": "r²SCAN", "program": "dft", "energy_above_hull_meV_per_atom": 40, "magnetic_order": "none"}, "run_times": {"this_property": ["HSE06 single point (13 atoms, 25 k-points): 9 s on 16 vCPUs (Intel Xeon).", "HSE06 DFPT permittivity and Born charges with their ground state (13 atoms, 25 k-points, further k-points of its own for the field's response): 42 s on 16 vCPUs (Intel Xeon).", "Together these used 14 vCPU-minutes."]}}